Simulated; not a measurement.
{"formula": "CoNiGe", "space_group": "P6_3/mmc", "property": "relaxed structure and formation energy", "method": {"name": "r²SCAN", "program": "dft", "known_error": "On magnetic metals in our tests, it missed measured formation enthalpies by 0.08 eV per atom and volumes by 2% on average. Its competing phases and elements may have used any of our builds. Put on one zero, their energies agreed within 0.13 meV per atom in nine of ten, but about one magnetic run in fifty ended in another state."}, "notes": ["A learned potential took the relaxation's first steps, and DFT finished it. No distortion of lower symmetry was looked for, except any that an order of spins or orbitals brings, so the crystal may be unstable against one.", "The hull is built from a list of measured and predicted phases of these elements, in the same method. Most of those were relaxed by a learned potential and then loosely by DFT, which in a few left the potential's cell as it was.", "In our tests the cohesive energies of 22 transition metals missed by 0.4 eV per atom on average, and a compound carries its elements' errors in proportion.", "The states at the Fermi level are averaged over about 0.1 eV.", "The formation energy is relative to ferromagnetic fcc Co (lower in r²SCAN than its usual form), ferromagnetic fcc Ni and diamond Ge.", "r²SCAN puts the magnetic metals Cr, Fe and Co too low in energy beside many of their compounds, so one that has been made can seem unstable, most of all where that element is among its competing phases. In our tests, the formation energies of CoSb, Co₂P, Zr₂Co, HfCo₂, FeGe, FeSi and Cr₃Si lay about 0.1 to 0.2 eV per atom above measured ones, but those of Pt's alloys with Cr or Fe (CrPt₃, FePt, FePt₃ and Fe₃Pt) lay about as far below.", "r²SCAN can give a metal moments that are too large, or that the real one lacks, and can choose the wrong order."], "caution": "Some of these results are doubtful; see the notes after them.", "structure": {"cell": {"a": 4.021, "c": 4.985}, "sites": [["Co", "2a", 0, 0, 0], ["Ni", "2c", "1/3", "2/3", 0.25], ["Ge", "2d", "1/3", "2/3", 0.75]], "relaxed_in": "r²SCAN", "before_relaxation": {"source": "a calculated one from the Materials Project", "space_group": "P6_3/mmc", "cell": {"a": 3.994, "c": 5.082}, "sites": [["Co", "2a", 0, 0, 0], ["Ni", "2c", "1/3", "2/3", 0.25], ["Ge", "2d", "1/3", "2/3", 0.75]]}}, "values": {"formation_energy_eV_per_atom": -0.131, "energy_above_hull_meV_per_atom": 44, "cohesive_energy_eV_per_atom": 4.55, "band_gap_eV": 0.0, "states_at_fermi_level_per_eV_per_atom": 0.24, "unenhanced_sommerfeld_coefficient_mJ_per_K2_per_mol_of_atoms": 0.56, "density_g_per_cm3": 9.05, "volume_Å3_per_atom": 11.63, "magnetic_order": "antiferromagnetic", "kind_of_order_is_decided_in_this_method": true, "net_moment_μB_per_formula_unit": 0.0, "dimensions_of_bonding": 3, "is_polar": false, "nearest_neighbours_Å": {"Ni–Ge": 2.32, "Co–Co": 2.49}, "neighbours": {"Co": "2 Co at 2.49 Å, 6 Ni at 2.63 Å and 6 Ge at 2.63 Å", "Ni": "5 Ge (3 at 2.32 and 2 at 2.49 Å) and 6 Co at 2.63 Å", "Ge": "5 Ni (3 at 2.32 and 2 at 2.49 Å) and 6 Co at 2.63 Å"}, "shortest_distances_of_other_pairs_Å": {"Ni–Ni": 3.41, "Ge–Ge": 3.41}, "lowest_mixture_of_other_formulas": [{"formula": "NiGe", "space_group": "Pnma", "share_of_atoms": 0.667, "formation_energy_eV_per_atom": -0.263, "structure_is_from": "the Materials Project"}, {"formula": "Co", "share_of_atoms": 0.333}], "energy_above_that_mixture_meV_per_atom": 44}, "notes_on_the_results": {"notes": ["Another structure of this formula, one built by analogy in space group Pnma, lies 24 meV per atom above the crystal.", "In its magnetic order, a distortion strains the crystal by up to 0.7% and shifts atoms by up to 0.07 Å, which is averaged out in the structure that is given.", "It has no gap, as the valence and conduction bands overlap, by at least 0.37 eV."]}, "run_times": {"relaxation_and_ground_state": ["The learned potential PET-OMat, first guess at the structure, which DFT may not use (6 atoms): 8 s on 4 vCPUs (AMD EPYC).", "r²SCAN single point, 8 runs: from 9 s (6 atoms, 180 k-points, spin-polarised) to 36 s (12 atoms, 400 k-points, spin-polarised, light settings) on 4 vCPUs (Intel Xeon), summing to 2.3 min.", "r²SCAN single point, 8 runs (spin-polarised): from 9 s (12 atoms, 400 k-points, light settings) to 74 s (12 atoms, 630 k-points) on 16 vCPUs, summing to 4.3 min.", "r²SCAN relaxation, 4 runs (spin-polarised): from 8 s (6 atoms, 1,440 k-points, 4 steps) to 51 s (12 atoms, 720 k-points, 5 steps) on 16 vCPUs (Intel Xeon), summing to 1.8 min.", "r²SCAN relaxation (12 atoms, 280 k-points, spin-polarised, 8 steps): 2.1 min on 16 vCPUs (AMD EPYC).", "r²SCAN single point with band energies, 3 runs (24 atoms, 360 k-points, spin-polarised): from 56 s (bands at 22 k-points) to 1.9 min (bands at 170 k-points) on 16 vCPUs (Intel Xeon), summing to 4.2 min.", "Together these used 3.5 vCPU-hours."]}}